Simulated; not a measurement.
{"series": "A molecule breaks one of a surface atom's bonds (the etchant: HF; the proton's relay: H₂O; the atom's end groups: Br; the atom's bonds to the solid: 3; the kind of bond: one to the solid)", "what_changes": "the surface and its site", "about": "These values are gathered from the members' own records, and the series may have further members that aren't given here. A pair of members is compared in the methods that have both. The methods disagree on it if two put it in opposite orders, each by more than any stated margin, and it's otherwise too close to tell if one is within that margin. Signs are counted likewise. A percentage is null where the mean size is within the margin. Agreement between methods doesn't show that they're right.", "quantities": [{"quantity": "the adsorption energy, in eV", "methods_and_checks": ["Plane-wave PAW DFT on slabs in VASP 6.6.1, with no zero-point terms. A learned potential proposed the structures, r²SCAN+rVV10 converged them, and any other method is a single point on those. Where 17 saddles from the same search were set against experiments, mostly for small molecules on silicon and metals, r²SCAN+rVV10's energy from the gas was off by 0.38 eV on average (70% of their mean size), and too low in 16. Against seven measured activation energies of eliminations from silanes, halodisilanes and germanes in the gas, r²SCAN+rVV10 with zero-point terms was off by 0.18 eV on average (8%), and missed our mark on the changes between like reactions (0.28 eV off, or about 100% of their mean size). On those molecules ωB97M-V (7%) and CCSD(T) (5%) met our marks. The highest step of one atom's removal didn't predict the measured activation energies of eight whole etches of Si and SiO₂, and missed our mark. Three of those, all by halogens or their atoms, had a stage for which no path to a stable product was found, and the other five were off by 0.8 eV on average (about 80%). These checks, and any counts of repeated searches, are from calculations in our DFT code, another code. The quickest 26 of 28 steps that were searched afresh in both codes had the same sort of outcome, though in one a search found only a part of the path. Their r²SCAN+rVV10 barriers and other energies differed by a mean 0.018 eV (under 2%), and by at most 0.05 eV but for two reaction energies (0.13 and 0.28 eV), whose searches probably found different products. The other 2 weren't compared. RPBE has no dispersion term, so can put a state that dispersion binds, as it does a large adsorbed molecule, far too high. The methods' agreement is therefore also counted without it. A value “on a cluster” is a hybrid's on the slab, corrected to the named method on a cluster that is cut from it, and so isn't independent of that hybrid's."], "members": [{"member": "α-cristobalite SiO₂(101) with 4.9 single silanols per nm²; site 1; (*O)₃SiBr; bond to *O (a back bond)", "r²SCAN+rVV10": -1.4, "CCSD(T) on a cluster": -1.19, "HSE06-D3(BJ)": -1.31, "rev-vdW-DF2": -1.31, "RPBE": -0.76, "ωB97M-V on a cluster": -1.25}, {"member": "β-Si₃N₄(0001) with 6.0 NH₂ and 6.0 NH per nm²; site 1; (*N)₂(*NH)SiBr; bond to *NH (a back bond)", "note": "Its own record lists a doubt. The bond may stay as a dative one, so this is an addition across it. In its adsorbed complex a proton is shared or has passed to a base.", "r²SCAN+rVV10": -1.48, "CCSD(T) on a cluster": -1.17, "HSE06-D3(BJ)": -1.34, "rev-vdW-DF2": -1.41, "RPBE": -0.75, "ωB97M-V on a cluster": -1.25}], "agreement": {"margin": 0.03, "all methods but CCSD(T) on a cluster and RPBE and ωB97M-V on a cluster": {"on_each_member's_sign": {"agree": 2, "disagree": 0}, "on_each_pair's_order": {"agree": 0, "disagree": 0, "too_close_to_tell": 1}}, "all methods": {"on_each_member's_sign": {"agree": 2, "disagree": 0}, "on_each_pair's_order": {"agree": 0, "disagree": 0, "too_close_to_tell": 1}}, "HSE06-D3(BJ) against r²SCAN+rVV10": {"on_each_member's_sign": {"agree": 2, "disagree": 0}, "on_each_pair's_order": {"agree": 0, "disagree": 0, "too_close_to_tell": 1}, "mean_difference": 0.115, "mean_absolute_difference_as_percent_of_the_mean_size": 8.0, "mean_absolute_difference_in_changes_between_members_as_percent_of_their_mean_size": 62.5}, "rev-vdW-DF2 against r²SCAN+rVV10": {"on_each_member's_sign": {"agree": 2, "disagree": 0}, "on_each_pair's_order": {"agree": 1, "disagree": 0}, "mean_difference": 0.08, "mean_absolute_difference_as_percent_of_the_mean_size": 5.6, "mean_absolute_difference_in_changes_between_members_as_percent_of_their_mean_size": 25.0}, "CCSD(T) on a cluster against r²SCAN+rVV10": {"on_each_member's_sign": {"agree": 2, "disagree": 0}, "on_each_pair's_order": {"agree": 0, "disagree": 0, "too_close_to_tell": 1}, "mean_difference": 0.26, "mean_absolute_difference_as_percent_of_the_mean_size": 18.1, "mean_absolute_difference_in_changes_between_members_as_percent_of_their_mean_size": 125.0}, "RPBE against r²SCAN+rVV10": {"on_each_member's_sign": {"agree": 2, "disagree": 0}, "on_each_pair's_order": {"agree": 0, "disagree": 0, "too_close_to_tell": 1}, "mean_difference": 0.685, "mean_absolute_difference_as_percent_of_the_mean_size": 47.6, "mean_absolute_difference_in_changes_between_members_as_percent_of_their_mean_size": 112.5}, "ωB97M-V on a cluster against r²SCAN+rVV10": {"on_each_member's_sign": {"agree": 2, "disagree": 0}, "on_each_pair's_order": {"agree": 0, "disagree": 0, "too_close_to_tell": 1}, "mean_difference": 0.19, "mean_absolute_difference_as_percent_of_the_mean_size": 13.2, "mean_absolute_difference_in_changes_between_members_as_percent_of_their_mean_size": 100.0}}}]}